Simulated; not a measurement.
{"formula": "Sc3Co8Al", "space_group": "R3m", "property": "plasma frequency and Fermi velocity", "method": {"name": "r²SCAN", "program": "The DFT code and BoltzTraP2 26.3.1", "known_error": "In our tests on 28 metals, its plasma frequencies missed the measured ones by 13% in the median and were mostly too high, most of all in the magnets Fe and FeSn, at 1.7 and 2.6 times the measured."}, "notes": ["BoltzTraP2 interpolated the bands from 396 irreducible k-points. The sums over the Fermi surface are at 300 K, without spin–orbit coupling. The plasma frequency is Drude's, unscreened. All electrons are taken to have one mean free path λ, which isn't calculated. Correlations that make electrons heavier are left out.", "These are the figures of the magnetic order that is given, and can change much with that order.", "The remaining notes are on the crystal's structure and ground state.", "r²SCAN puts the magnetic metals Cr, Fe and Co too low in energy beside many of their compounds, so one that has been made can seem unstable, most of all where that element is among its competing phases.", "r²SCAN can give a metal moments that are too large, or that the real one lacks, and can choose the wrong order."], "structure": {"cell": {"a": 4.841, "c": 23.681}, "sites": [["Sc", "3a", 0, 0, 0], ["Sc", "3a", 0, 0, 0.1276], ["Sc", "3a", 0, 0, 0.5061], ["Co", "3a", 0, 0, 0.3138], ["Co", "3a", 0, 0, 0.815], ["Co", "9b", 0.1642, 0.8358, 0.8996], ["Co", "9b", 0.1677, 0.8323, 0.3966], ["Al", "3a", 0, 0, 0.6284]], "relaxed_in": "r²SCAN", "starting_structure": "a calculated one from the Alexandria database"}, "values": {"plasma_frequency_eV": 3.02, "rms_fermi_velocity_1e5_m_per_s": 2.09, "resistivity_times_mean_free_path_1e-16_ohm_m2": 13.8, "lowest_plasma_frequency_eV": 2.96, "highest_plasma_frequency_eV": 3.14, "resistivity_times_mean_free_path_along_best_axis_1e-16_ohm_m2": 13.5, "resistivity_times_mean_free_path_along_worst_axis_1e-16_ohm_m2": 14.4, "spin_polarisation_of_current_percent": 41}, "ground_state": {"method": "r²SCAN", "program": "dft", "energy_above_hull_meV_per_atom": 24, "magnetic_order": "ferromagnetic"}, "notes_on_the_results": {"notes": ["The plasma frequency is 2.96 eV in the ab plane and 3.14 along c, with a root mean square of 3.02.", "The resistivity times λ is 13.5 × 10⁻¹⁶ Ω m² in the ab plane and 14.4 along c, with a harmonic mean of 13.8.", "The mean plasma frequency is 2.54 eV for the majority spin and 1.64 eV for the minority spin, which add in squares. In these sums the two spins have 0.25 and 0.83 states per eV and atom, with root-mean-square velocities of 3.65 and 1.29 × 10⁵ m/s. With one relaxation time, the current's spin polarisation is 41%, in favour of the majority spin."]}, "run_times": {"this_property": ["r²SCAN single point with band energies, 5 runs (12 atoms, 784 k-points, spin-polarised): from 33 s (bands at 58 k-points) to 75 s (bands at 320 k-points) on 16 vCPUs (AMD EPYC), summing to 4.7 min.", "BoltzTraP2, band interpolation and Boltzmann transport, 3 runs (12 atoms): from 6 s (18 bands, 58 irreducible k-points) to 9 s (19 bands, 396 irreducible k-points) on 4 vCPUs (AMD EPYC), summing to 22 s.", "Together these used 77 vCPU-minutes."]}}